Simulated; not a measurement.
{"defect": "La in place of Al", "place": "0.4 Å into the amorphous InGa₃Zn₂O₈ from interface 1, amorphous InGa₃Zn₂O₈ under amorphous Al₂O₃", "stack": "amorphous Al₂O₃ on amorphous InGa₃Zn₂O₈", "series": ["an impurity on one Al site of amorphous Al₂O₃ (at atom Al149) in a stack of amorphous Al₂O₃ on amorphous InGa₃Zn₂O₈, by its element"], "model": "The clean cell has 270 atoms and is 11.0 × 11.0 Å in the plane. It repeats 14 Å of amorphous InGa₃Zn₂O₈ and 11 Å of amorphous Al₂O₃, with no vacuum. The periodic stack has 14 Å of amorphous InGa₃Zn₂O₈ and 11 Å of amorphous Al₂O₃, with two abrupt interfaces and no hydrogen. Both glasses were melted and quenched together, with walls to keep their cations from mixing, on the learned potential NEP89, and then annealed on the learned potential PET-MAD, while a restraint kept the layers from polarising along the normal. This one was chosen from 8 that r²SCAN relaxed, by their energies, gaps, built-in fields and odd coordinations. It was quenched as InGaZnO₄, and Ga then replaced half of the In, evenly in depth and on the sites with fewer neighbours. r²SCAN aged it by keeping whichever of 1022 local disturbances lowered it, and relaxed its atoms and its period at a fixed area. The glass rearranged on that replacement, with atoms moving by up to 2.2 Å, so a site may have other neighbours than in the InGaZnO₄ stack. It is one model of many possible local structures.", "method": "Plane-wave PAW DFT in our DFT code, with waves that fade out about a cutoff of 510 eV and end at 561, the one k-point (¼, ¼, ¼) and 0.01 eV of Gaussian smearing. The meta-GGA r²SCAN and the screened hybrid HSE06 each relaxed all the atoms, at a fixed lattice. The learned potential PET-MAD, which knows no charge, relaxed 46 starts near this site and proposed 15 forms. Rough neutral single points, and then the relaxed states' orbitals, suggested which charges could be stable with the Fermi level between about 0.0 and 4.5 eV on HSE06's scale below. No charge past ±4 was tried, nor past ±2 in a cell that differs from the clean one only by an O atom or an added H. r²SCAN relaxed the likeliest forms, and some that were built by rule, with the charge +2, +1, 0 or −1. In each charge that it held, it also relaxed any new form among the lowest two that another learned potential found from those forms and 32 or more distortions. That search had two rounds, whose starts and forms are counted together, repeats included. The second had more and other distortions, and handed up to twice as many forms to r²SCAN. HSE06 relaxed the lowest of them and further starts, with the charge +2, +1, 0 or −1. Each charge's lowest state was then solved again, in every functional, with a free spin and a search for lower electronic states. A charge counts only if it stays at the defect. Its periodic images are removed by this study's own solution of Komsa and Pasquarello's model, with a Gaussian charge and a fitted dipole between layers of calculated permittivity, lined up at the far atoms. As a check, HSE06 relaxed each state again in a cell of twice the area, without that search. A layer's band edges are calculated apart, in the same functional on a k-mesh, and lined up by the potential at its inner atoms. They are the bulk material's, and lack a thin layer's confinement, though a monolayer's are those of the lone sheet. A crystal's have r²SCAN's shift from spin–orbit coupling, which nothing else has, and a glass's lie in the tails of its bands. No energy has vibrations or temperature.", "known_errors": "Against 10 measured levels of dangling bonds at Si and SiC under SiO₂, HSE06 was 0.58 eV off on average (28% of the gap). That failed our check, as it did no better between like cases than predicting no change. On Si its +1/0 levels were on average 0.31 eV too low (28%), and its 0/−1 levels 0.13 eV too high (12%). On SiC those of a C adatom over a second-layer C, which may not be the measured centre, were 2.01 eV too high (62%). Against 46 measured levels of main-group defects in bulk crystals, placed in the middle of such stacks' channels, HSE06 gave a value for 43, and was 0.13 eV off on average (7% of the gap). That missed our marks, but beat predicting no change between like cases. Against 24 measured levels of transition metals placed likewise, HSE06 was 0.18 eV off on average (13% of the gap). That passed our check. Against 9 measured levels in insulators, which are less surely assigned, HSE06 gave a value for 7, and was 0.54 eV off on average (8% of the insulator's calculated gap), mostly too low. That missed our marks, but beat predicting no change between like cases. Against 36 measured valence offsets at insulators, HSE06 was 0.73 eV off on average (36% of their size), mostly too low. That missed our marks, but beat predicting no change between like cases. HSE06's isotropic hyperfine couplings were a median of 22% from 9 measured ones. That missed our marks, but beat predicting no change between like cases. A 4×4 k-mesh moved r²SCAN's formation energies of seven defects by up to 0.03 eV (about 1%) in a stack on Si that is 12 Å wide, and a Si vacancy's by 0.18 eV (about 5%) in one of 11 Å. The search for forms had one round unless the method says two, and it can miss a lower one, above all in a glass. After one round, a harder search put some charge over 0.1 eV lower in r²SCAN in 18 of 70 random defects, by 0.55 eV on average (19% of those formation energies) and up to 1.3. After two, a third round did so in 8 of 50 others, by 0.47 eV on average (23% of those formation energies) and up to 1.0. A state with fewer than two unpaired electrons had our DFT code's light search for lower electronic states, and its standard one lowered none of 180 such states. In 139 defects, VASP's r²SCAN levels on the same structures differed by 0.02 eV on average (0.8% of the first layer's HSE06 gap).", "notes": ["In HSE06 these atoms have left their sites in the clean stack, by up to 2.1 Å: in charge +2, O130. The energies and levels of such a charge include that rearrangement.", "In charge 0 the atoms ended in different forms in HSE06 and r²SCAN, so part of their difference is one of structure.", "In HSE06's charge +2 the stack has rebonded well beyond the defect, and an atom over 5 Å away has moved by over 1 Å. Its energy and levels include that rearrangement.", "In HSE06's charge +2 the stack's own anions have bonded to each other (O117–O130), which takes two holes. A level that makes such a bond may be the stack's own, and the search reaches it beside only some defects.", "In a cell of twice the area, charge 0 relaxed to other bonds, which is part of its change there.", "In HSE06's charge +2 the atoms that have moved or rebonded reach nearly or right across the cell, so that form may need its own periodic images. ", "A level within about 1 eV of an edge of amorphous InGa₃Zn₂O₈ may be that of a carrier which the glass traps by itself, beside the defect.", "In HSE06 the valence band of amorphous Al₂O₃ reaches into the gap of amorphous InGa₃Zn₂O₈, to 0.26 eV, so a level or a Fermi level under that lies in that band."], "conventions": "Edges, levels and orbitals count from each functional's own valence edge of amorphous InGa₃Zn₂O₈, where that layer comes nearest to the defect. A formation energy has the Fermi level there, and exchanges atoms with double hcp La and fcc Al. A solid element has its r²SCAN structure, a dense k-mesh, and no spin unless it's Cr, Mn, Fe, Co or Ni. A hybrid's energy for a metal is a doubtful zero, as the program often warned there of an unstable state, and its search lowered Co and Ni by 0.1 to 0.3 eV an atom. Atoms keep their numbers in the clean stack. The near atoms' places count from the defect's centre, with z across the layers. Each is at its periodic image nearest that, so a bond may cross the cell's edge. An IAO charge is an atom's charge in our DFT code's intrinsic atomic orbitals. A distortion includes any shift of whole layers against each other, which so small a cell can exaggerate.", "the_site_in_the_clean_stack_in_HSE06": {"atoms": [{"atom": "Al149", "bonds_angstrom": ["O 1.750", "O 1.772", "O 1.779", "O 1.845", "O 2.184"], "iao_charge": 1.29}]}, "band_edges_eV": {"HSE06": {"amorphous InGa₃Zn₂O₈": {"valence": 0.0, "conduction": 2.86}, "amorphous Al₂O₃": {"valence": 0.26, "conduction": 5.7}}, "HISS": {"amorphous InGa₃Zn₂O₈": {"valence": 0.0, "conduction": 3.81}, "amorphous Al₂O₃": {"valence": 0.2, "conduction": 6.7}}, "TASK": {"amorphous InGa₃Zn₂O₈": {"valence": 0.0, "conduction": 2.71}, "amorphous Al₂O₃": {"valence": 0.15, "conduction": 6.27}}, "r²SCAN": {"amorphous InGa₃Zn₂O₈": {"valence": 0.0, "conduction": 1.71}, "amorphous Al₂O₃": {"valence": 0.19, "conduction": 4.56}}}, "lowest held charges as the Fermi level rises through the gap of amorphous InGa₃Zn₂O₈": {"HSE06": ["+2", "0"], "HISS": ["+2", "0"], "TASK": ["+2", "0"], "r²SCAN": ["+2", "0"]}, "charge_transition_levels": [{"charges": "+2/+1", "eV": {"HSE06": 2.61, "HISS": 3.39, "TASK": 1.24, "r²SCAN": 1.45}, "against amorphous InGa₃Zn₂O₈": {"in the gap": ["HSE06", "HISS", "TASK", "r²SCAN"]}, "in_HSE06": {"both_charges_can_be_the_lowest": false, "mass_weighted_distortion_angstrom_root_u": 20.6, "note": "The two charges differ in their bonds, so the distortion and any relaxation energy include that rebonding, which may have a barrier.", "from the edges of amorphous InGa₃Zn₂O₈, eV": {"over_valence": 2.61, "under_conduction": 0.25}, "from the edges of amorphous Al₂O₃, eV": {"over_valence": 2.35, "under_conduction": 3.08}}}, {"charges": "+2/0", "eV": {"HSE06": 1.71, "HISS": 2.31, "TASK": 0.51, "r²SCAN": 0.72}, "against amorphous InGa₃Zn₂O₈": {"in the gap": ["HSE06", "HISS", "TASK", "r²SCAN"]}, "in_HSE06": {"both_charges_can_be_the_lowest": true, "mass_weighted_distortion_angstrom_root_u": 24.0, "note": "The two charges differ in their bonds, so the distortion and any relaxation energy include that rebonding, which may have a barrier.", "from the edges of amorphous InGa₃Zn₂O₈, eV": {"over_valence": 1.71, "under_conduction": 1.15}, "from the edges of amorphous Al₂O₃, eV": {"over_valence": 1.45, "under_conduction": 3.99}}}, {"charges": "+1/0", "eV": {"HSE06": 0.81, "HISS": 1.22, "TASK": -0.22, "r²SCAN": -0.02}, "against amorphous InGa₃Zn₂O₈": {"in the gap": ["HSE06", "HISS"], "under the valence edge": ["TASK", "r²SCAN"]}, "in_HSE06": {"both_charges_can_be_the_lowest": false, "mass_weighted_distortion_angstrom_root_u": 7.7, "note": "The two charges differ in their bonds, so the distortion and any relaxation energy include that rebonding, which may have a barrier.", "from the edges of amorphous InGa₃Zn₂O₈, eV": {"over_valence": 0.81, "under_conduction": 2.05}, "from the edges of amorphous Al₂O₃, eV": {"over_valence": 0.55, "under_conduction": 4.89}, "at the fixed atoms of charge +1": {"vertical_level_eV": 2.92, "relaxation_energy_eV": 2.11}, "eV in a cell of twice the area": 0.81}}], "U = E(q+1) + E(q−1) − 2E(q), in eV, by q": {"+1": {"HSE06": -1.8, "HISS": -2.17, "TASK": -1.46, "r²SCAN": -1.47}}, "charge_states": [{"charge": "+2", "formation_energy_eV": {"HSE06": -2.02, "HISS": -3.08}, "in_HSE06": {"net_spin_moment_mu_B": 0, "atoms": [{"atom": "La271", "bonds_angstrom": {"O105": 2.23, "O204": 2.244, "O134": 2.272, "O130": 2.407, "O117": 2.505, "O82": 2.69, "O229": 2.748, "O112": 2.907}, "iao_charge": 1.18}, {"atom": "Ga6", "bonds_angstrom": {"O266": 1.803, "O75": 1.863, "O224": 1.891, "O85": 1.894}, "bond_angles_degrees": [93.3, 96.8, 97.4, 111.7, 119.0, 140.1], "iao_charge": 1.06, "iao_charge_in_the_clean_stack": 1.05}, {"atom": "O258", "bonds_angstrom": {"Zn50": 1.897, "Zn41": 1.918, "In23": 2.023}, "bond_angles_degrees": [101.4, 105.1, 127.3], "iao_charge": -1.11, "iao_charge_in_the_clean_stack": -1.04}, {"atom": "Ga12", "bonds_angstrom": {"O74": 1.82, "O268": 1.914, "O119": 1.933, "O259": 1.954, "O83": 1.993}, "iao_charge": 1.09, "iao_charge_in_the_clean_stack": 1.09}, {"atom": "O103", "bonds_angstrom": {"Ga3": 1.894, "Zn41": 1.944, "In40": 1.993}, "bond_angles_degrees": [105.2, 107.9, 129.7], "iao_charge": -0.94, "iao_charge_in_the_clean_stack": -0.92}, {"atom": "Ga25", "bonds_angstrom": {"O229": 1.865, "O225": 1.911, "O122": 1.913, "O106": 1.933}, "bond_angles_degrees": [88.6, 98.1, 103.8, 110.2, 121.4, 128.7], "iao_charge": 1.16, "iao_charge_in_the_clean_stack": 1.15}, {"atom": "O117", "bonds_angstrom": {"O130": 1.441, "Ga8": 1.932, "La271": 2.505}, "bond_angles_degrees": [69.2, 90.6, 115.6], "iao_charge": -0.42, "iao_charge_in_the_clean_stack": -0.8}, {"atom": "In31", "bonds_angstrom": {"O112": 2.092, "O70": 2.1, "O130": 2.195, "O75": 2.205, "O206": 2.227}, "iao_charge": 1.22, "iao_charge_in_the_clean_stack": 1.26}], "new_bonds_angstrom": {"Ga3–O103": 1.89, "Ga12–O83": 1.99, "Ga12–O259": 1.95, "In31–O75": 2.21, "Ga39–O72": 2.12, "Zn44–O264": 1.96, "O82–La271": 2.69, "O97–Al187": 1.96, "O105–La271": 2.23, "O112–La271": 2.91, "O117–O130": 1.44, "O117–La271": 2.51, "O130–La271": 2.41, "O134–Al182": 1.99, "O134–La271": 2.27, "Al147–O233": 1.82, "Al150–O236": 2.01, "Al168–O250": 2.13, "O204–La271": 2.24, "O229–La271": 2.75}, "broken_bonds_angstrom": {"Ga6–O258": 2.81, "Ga12–O103": 3.52, "Ga25–O117": 3.73, "In31–O106": 2.68, "In31–O117": 2.97, "In40–O130": 5.01, "Zn44–O83": 3.7, "Zn44–O253": 3.2, "Zn56–O75": 2.35, "Al146–O213": 2.84, "Al147–O259": 2.97, "Al187–O249": 2.48}, "largest_move_of_a_host_atom_angstrom": {"within 5 Å": 2.13, "beyond": 1.47}, "included_correction_for_periodic_images_eV": 0.21, "near_atoms_angstrom": {"La271": [-0.04, 0.11, -0.07], "O204": [1.86, -0.94, 0.48], "O134": [-1.65, 0.82, 1.37], "O105": [0.9, 2.07, -0.57], "O130": [-0.87, -1.91, -1.07], "O117": [0.41, -1.74, -1.7], "O229": [-0.46, -1.54, 2.08], "O82": [0.93, 0.62, 2.39], "O112": [-2.56, 0.95, -1.25], "Al172": [1.73, -1.03, 2.29], "Ga8": [1.93, -2.31, -0.65], "Al171": [-1.08, 0.0, 2.96], "O106": [-2.85, -1.41, 0.29], "Al179": [-3.21, 0.58, 0.4], "Ga25": [-1.7, -2.64, 1.23], "In31": [-2.36, -0.86, -2.29], "In40": [1.56, 2.24, -2.49], "O206": [-0.96, -0.38, -3.95], "O83": [1.67, -3.85, 0.2], "O225": [-1.29, -4.46, 0.8], "O119": [0.73, 4.76, -0.45], "O70": [-2.41, -2.71, -3.27], "O122": [-2.99, -3.29, 2.5], "O268": [3.49, 3.82, -0.37], "O75": [-3.37, 0.11, -4.0], "O103": [3.12, 3.28, -3.14], "Ga3": [4.48, 3.01, -1.84], "Ga12": [2.53, 5.47, -0.45], "O74": [3.47, -4.66, -1.75], "O85": [4.83, -0.31, -3.91], "O259": [3.27, -5.38, 1.35], "Ga6": [-4.93, 1.08, -4.29], "O266": [-5.25, 2.54, -3.28], "Zn41": [3.2, 3.08, -5.07], "O258": [3.79, 1.45, -5.9], "O224": [-4.3, 2.09, -5.75], "In23": [2.69, 0.21, -7.06], "Zn50": [5.18, 2.08, -7.02]}}, "higher_forms_without_the_electronic_search": {"r²SCAN": [{"eV_higher": 0.63, "net_spin_moment_mu_B": 0, "new_bonds_angstrom": {"Ga3–O103": 2.06, "In31–O75": 2.29, "Zn44–O264": 2.06, "O82–La271": 2.6, "O97–Al187": 1.97, "O105–La271": 2.27, "O112–La271": 2.91, "O117–O130": 1.48, "O130–La271": 2.41, "O134–Al182": 2.15, "O134–La271": 2.27, "Al147–O233": 2.14, "Al150–O236": 2.06, "Al168–O250": 2.24, "O204–La271": 2.26, "O229–La271": 2.69}, "broken_bonds_angstrom": {"Ga6–O258": 2.54, "Ga25–O117": 2.59, "In31–O117": 3.17, "In40–O130": 4.0, "Zn44–O253": 3.21, "O106–Al179": 2.42, "Al146–O213": 2.71, "Al172–O229": 2.39, "Al187–O249": 2.45}}, {"eV_higher": 1.16, "net_spin_moment_mu_B": 0, "new_bonds_angstrom": {"Ga3–O103": 2.02, "Ga8–O74": 1.84, "Ga12–O83": 2.14, "Ga29–O261": 2.17, "Ga30–O130": 1.93, "In31–O75": 2.38, "Ga39–O72": 2.16, "Zn44–O264": 2.0, "Zn44–O268": 2.23, "O82–La271": 2.44, "O97–Al187": 1.97, "O105–La271": 2.23, "O112–La271": 2.75, "O117–Al172": 2.07, "O117–La271": 2.47, "O130–La271": 2.26, "O134–La271": 2.43, "Al147–O233": 2.0, "Al150–O236": 2.03, "Al168–O250": 2.0, "Al188–O229": 2.14, "O204–O253": 1.49, "O204–La271": 2.75}, "broken_bonds_angstrom": {"Ga6–O258": 2.74, "Ga8–O253": 2.6, "In31–O117": 4.27, "In40–O130": 3.94, "Zn41–O103": 2.75, "Zn44–O74": 3.75, "Zn44–O253": 4.09, "O82–Al171": 2.88, "O106–Al179": 2.72, "Al146–O213": 2.66, "Al172–O204": 3.54, "Al172–O240": 2.85, "Al187–O249": 2.47}}]}}, {"charge": "+1", "formation_energy_eV": {"HSE06": 0.6, "HISS": 0.31, "r²SCAN": 1.38}, "in_HSE06": {"net_spin_moment_mu_B": 1, "atoms": [{"atom": "La271", "bonds_angstrom": {"O204": 2.251, "O134": 2.262, "O105": 2.271, "O130": 2.316, "O82": 2.644, "O229": 2.682, "O117": 2.774, "O112": 2.957, "O106": 3.119}, "iao_charge": 1.14}, {"atom": "O117", "bonds_angstrom": {"Ga8": 1.894, "Ga25": 2.123, "La271": 2.774}, "bond_angles_degrees": [81.0, 83.9, 128.4], "iao_charge": -0.56, "iao_charge_in_the_clean_stack": -0.8}, {"atom": "O130", "bonds_angstrom": {"Ga30": 2.011, "In31": 2.098, "La271": 2.316}, "bond_angles_degrees": [99.4, 103.1, 142.2], "iao_charge": -0.64, "iao_charge_in_the_clean_stack": -0.86}, {"atom": "Ga6", "bonds_angstrom": {"O266": 1.827, "O75": 1.879, "O224": 1.886, "O85": 1.9}, "bond_angles_degrees": [91.7, 93.7, 98.0, 109.4, 126.1, 142.3], "iao_charge": 1.06, "iao_charge_in_the_clean_stack": 1.05}, {"atom": "O258", "bonds_angstrom": {"Zn50": 1.91, "Zn41": 1.939, "In23": 2.04}, "bond_angles_degrees": [103.0, 103.2, 130.0], "iao_charge": -1.11, "iao_charge_in_the_clean_stack": -1.04}, {"atom": "In31", "bonds_angstrom": {"O70": 2.083, "O112": 2.087, "O130": 2.098, "O75": 2.261, "O206": 2.324, "O106": 2.477}, "iao_charge": 1.21, "iao_charge_in_the_clean_stack": 1.26}, {"atom": "In40", "bonds_angstrom": {"O90": 2.002, "O105": 2.04, "O103": 2.041, "O78": 2.066}, "bond_angles_degrees": [102.5, 105.1, 108.9, 108.9, 113.1, 118.3], "iao_charge": 1.24, "iao_charge_in_the_clean_stack": 1.28}, {"atom": "Zn44", "bonds_angstrom": {"O74": 1.962, "O193": 2.02, "O83": 2.109, "O264": 2.123}, "bond_angles_degrees": [79.7, 83.0, 102.6, 129.2, 130.9, 134.7], "iao_charge": 1.54, "iao_charge_in_the_clean_stack": 1.52}], "new_bonds_angstrom": {"Ga3–O103": 2.1, "Ga30–O130": 2.01, "In31–O75": 2.26, "Zn44–O264": 2.12, "O82–La271": 2.64, "O97–Al187": 1.99, "O105–La271": 2.27, "O106–La271": 3.12, "O112–La271": 2.96, "O117–La271": 2.77, "O130–La271": 2.32, "O134–Al182": 2.06, "O134–La271": 2.26, "Al150–O236": 2.08, "Al168–O250": 2.25, "O204–La271": 2.25, "O229–La271": 2.68}, "broken_bonds_angstrom": {"Ga6–O258": 2.69, "In31–O117": 3.38, "In40–O130": 3.49, "Zn44–O253": 3.21, "Al146–O213": 2.69, "Al187–O249": 2.42}, "largest_move_of_a_host_atom_angstrom": {"within 5 Å": 1.16, "beyond": 0.91}, "hirshfeld_spins": {"O117": 0.57, "O130": 0.35}, "hyperfine_couplings_MHz": [{"atom": "O117", "isotope": "O-17", "isotropic": -82.6, "principal_values": [-277.8, 14.0, 15.9]}, {"atom": "O130", "isotope": "O-17", "isotropic": -81.0, "principal_values": [-202.0, -21.4, -19.6]}, {"atom": "Ga30", "isotope": "Ga-69", "isotropic": -36.6, "principal_values": [-38.8, -38.4, -32.6]}, {"atom": "O225", "isotope": "O-17", "isotropic": -11.9, "principal_values": [-23.1, -6.4, -6.2]}], "localised_orbitals": [{"eV": 2.52, "spin": "down", "filling": 0.0, "share_on_the_near_atoms": 0.86, "largest_shares": {"O117": 0.5, "O130": 0.3}}], "included_correction_for_periodic_images_eV": 0.1, "near_atoms_angstrom": {"La271": [0.04, 0.05, 0.0], "O134": [-1.6, 0.76, 1.39], "O204": [1.97, -1.0, 0.47], "O130": [-0.21, -0.97, -2.06], "O105": [0.96, 2.05, -0.59], "O229": [-0.39, -1.55, 2.1], "O82": [1.09, 0.63, 2.35], "O117": [-0.11, -2.66, -0.58], "O112": [-2.47, 1.04, -1.21], "O106": [-2.66, -1.51, 0.0], "Ga8": [1.77, -2.47, -0.55], "Al172": [1.87, -1.04, 2.29], "Al171": [-1.06, -0.05, 2.97], "Al179": [-3.13, 0.65, 0.39], "Ga25": [-1.46, -2.7, 1.06], "In31": [-2.28, -0.72, -2.32], "In40": [1.21, 2.16, -2.61], "O78": [1.76, 0.37, -3.47], "Ga30": [0.49, -0.95, -3.95], "O90": [-0.58, 2.7, -3.33], "O206": [-1.18, -0.31, -4.33], "O83": [2.54, -3.93, 0.17], "O70": [-2.6, -2.63, -3.08], "O103": [2.75, 3.48, -2.79], "O75": [-3.56, 0.26, -3.91], "O85": [4.65, -0.31, -3.87], "Zn44": [4.5, -4.07, -0.59], "O193": [-5.34, -2.63, -1.41], "O74": [3.48, -4.73, -2.12], "O264": [-4.68, -4.62, 0.35], "Zn41": [3.13, 3.16, -4.97], "O266": [5.21, 2.66, -3.49], "Ga6": [-5.18, 1.13, -4.28], "O258": [3.67, 1.51, -5.84], "In23": [2.57, 0.22, -6.98], "O224": [-4.46, 2.1, -5.73], "Zn50": [5.04, 2.09, -7.04]}}, "change of HSE06's formation energy in a cell of twice the area, eV": -0.06, "higher_forms_without_the_electronic_search": {"HSE06": [{"eV_higher": 0.03, "net_spin_moment_mu_B": 1, "new_bonds_angstrom": {"Ga3–O103": 2.11, "Ga30–O130": 1.97, "In31–O75": 2.19, "Zn44–O264": 2.13, "O82–La271": 2.85, "O97–Al187": 1.99, "O105–La271": 2.29, "O106–La271": 2.98, "O112–La271": 2.97, "O117–La271": 2.53, "O130–La271": 2.43, "O134–Al182": 2.03, "O134–La271": 2.25, "Al150–O236": 2.1, "Al168–O250": 2.2, "O204–La271": 2.26, "O229–La271": 2.76}, "broken_bonds_angstrom": {"Ga6–O258": 2.65, "In31–O117": 3.42, "In31–O206": 2.83, "In40–O130": 2.93, "Zn44–O253": 3.27, "Al146–O213": 2.67, "Al187–O249": 2.41}}], "r²SCAN": [{"eV_higher": 0.07, "net_spin_moment_mu_B": 1, "new_bonds_angstrom": {"Ga3–O103": 2.12, "Ga30–O130": 2.01, "In31–O75": 2.3, "Ga39–O72": 2.22, "Zn44–O264": 2.13, "O82–La271": 2.58, "O97–Al187": 2.02, "O105–La271": 2.27, "O112–La271": 2.87, "O117–La271": 2.91, "O130–La271": 2.35, "O134–La271": 2.26, "Al150–O236": 2.12, "O204–La271": 2.28, "O229–La271": 2.78}, "broken_bonds_angstrom": {"Ga6–O258": 2.7, "In31–O117": 3.32, "In40–O130": 3.43, "Zn44–O253": 3.16, "O82–Al171": 2.53, "O106–Al179": 2.72, "Al146–O213": 2.5, "Al187–O249": 2.34}}]}}, {"charge": "0", "formation_energy_eV": {"HSE06": 1.4, "HISS": 1.53, "r²SCAN": 1.36}, "in_HSE06": {"net_spin_moment_mu_B": 0, "atoms": [{"atom": "La271", "bonds_angstrom": {"O134": 2.258, "O204": 2.268, "O105": 2.299, "O130": 2.322, "O117": 2.538, "O229": 2.707, "O82": 2.75, "O112": 3.014, "O106": 3.033}, "iao_charge": 1.12}, {"atom": "Ga6", "bonds_angstrom": {"O266": 1.83, "O75": 1.881, "O224": 1.884, "O85": 1.892}, "bond_angles_degrees": [91.8, 92.4, 97.6, 109.1, 126.6, 143.9], "iao_charge": 1.06, "iao_charge_in_the_clean_stack": 1.05}, {"atom": "O258", "bonds_angstrom": {"Zn50": 1.893, "Zn41": 1.951, "In23": 2.036}, "bond_angles_degrees": [104.5, 105.5, 127.9], "iao_charge": -1.1, "iao_charge_in_the_clean_stack": -1.04}, {"atom": "In31", "bonds_angstrom": {"O112": 2.065, "O70": 2.083, "O130": 2.107, "O75": 2.209, "O206": 2.341}, "iao_charge": 1.2, "iao_charge_in_the_clean_stack": 1.26}, {"atom": "O106", "bonds_angstrom": {"Ga11": 1.895, "Al179": 2.055, "Ga25": 2.072, "La271": 3.033}, "bond_angles_degrees": [74.8, 76.1, 88.3, 123.1, 132.5, 161.9], "iao_charge": -0.79, "iao_charge_in_the_clean_stack": -0.79}, {"atom": "O117", "bonds_angstrom": {"Ga8": 1.849, "Ga25": 1.929, "La271": 2.538}, "bond_angles_degrees": [84.6, 90.2, 129.3], "iao_charge": -0.8, "iao_charge_in_the_clean_stack": -0.8}, {"atom": "Zn44", "bonds_angstrom": {"O74": 1.976, "O193": 2.022, "O83": 2.071, "O264": 2.173}, "bond_angles_degrees": [81.0, 81.2, 105.1, 128.0, 131.6, 133.5], "iao_charge": 1.53, "iao_charge_in_the_clean_stack": 1.52}, {"atom": "O253", "bonds_angstrom": {"Ga18": 1.84, "Ga8": 1.88, "Zn53": 1.972}, "bond_angles_degrees": [97.4, 126.4, 135.7], "iao_charge": -0.91, "iao_charge_in_the_clean_stack": -0.94}], "new_bonds_angstrom": {"Ga3–O103": 2.21, "Ga29–O104": 2.22, "Ga30–O130": 1.97, "In31–O75": 2.21, "Zn44–O264": 2.17, "O82–La271": 2.75, "O97–Al187": 2.05, "O105–La271": 2.3, "O106–La271": 3.03, "O112–La271": 3.01, "O117–La271": 2.54, "O130–La271": 2.32, "O134–Al182": 1.99, "O134–La271": 2.26, "Al150–O236": 2.18, "O204–La271": 2.27, "O229–La271": 2.71}, "broken_bonds_angstrom": {"Ga6–O258": 2.67, "In31–O106": 2.74, "In31–O117": 3.42, "Zn44–O253": 3.24, "Al146–O213": 2.71}, "largest_move_of_a_host_atom_angstrom": {"within 5 Å": 0.98, "beyond": 0.86}, "included_correction_for_periodic_images_eV": -0.01, "near_atoms_angstrom": {"La271": [0.0, 0.0, 0.0], "O134": [-1.58, 0.78, 1.41], "O204": [2.0, -0.96, 0.5], "O105": [0.97, 2.01, -0.56], "O130": [-0.09, -0.14, -2.32], "O117": [-0.17, -2.49, -0.47], "O229": [-0.33, -1.55, 2.2], "O82": [1.07, 0.63, 2.46], "Ga8": [1.68, -2.43, -0.51], "O112": [-2.56, 1.06, -1.19], "O106": [-2.68, -1.41, 0.1], "Al172": [1.82, -1.06, 2.33], "Al171": [-1.02, -0.03, 3.0], "Ga25": [-1.36, -2.7, 1.03], "Al179": [-3.15, 0.57, 0.42], "In31": [-2.16, -0.53, -2.44], "In40": [1.06, 1.9, -2.59], "O253": [2.58, -1.87, -2.06], "Ga18": [3.32, -0.29, -2.65], "O83": [2.53, -3.87, 0.15], "O70": [-2.56, -2.5, -2.99], "O206": [-1.18, -0.34, -4.56], "Ga11": [-4.54, -1.77, -0.05], "Zn53": [2.34, -3.52, -3.11], "O75": [-3.51, 0.33, -3.97], "Zn44": [4.45, -4.08, -0.61], "O85": [4.73, -0.32, -3.85], "O193": [-5.37, -2.64, -1.39], "O74": [3.43, -4.8, -2.14], "Zn41": [3.1, 3.11, -4.9], "O264": [-4.68, -4.63, 0.35], "O266": [5.18, 2.66, -3.49], "Ga6": [-5.17, 1.15, -4.3], "O258": [3.7, 1.51, -5.86], "In23": [2.58, 0.23, -6.97], "O224": [-4.46, 2.14, -5.74], "Zn50": [5.05, 2.11, -7.04]}}, "change of HSE06's formation energy in a cell of twice the area, eV": -0.05, "higher_forms_without_the_electronic_search": {"r²SCAN": [{"eV_higher": 0.07, "net_spin_moment_mu_B": 0, "new_bonds_angstrom": {"Ga3–O103": 2.19, "Ga29–O104": 2.2, "Ga30–O130": 1.97, "In31–O75": 2.23, "Zn44–O264": 2.17, "O82–La271": 2.75, "O105–La271": 2.3, "O106–La271": 3.05, "O112–La271": 2.98, "O117–La271": 2.56, "O130–La271": 2.32, "O134–Al182": 1.99, "O134–La271": 2.26, "O204–La271": 2.29, "O229–La271": 2.73}, "broken_bonds_angstrom": {"In31–O106": 2.77, "In31–O117": 3.39, "Zn44–O253": 3.24, "Al146–O213": 2.7}}]}}], "to_add_to_HSE06's_formation_energies_eV": {"with Al from amorphous Al₂O₃ that is in equilibrium with the element O": -7.49}, "charges_tried_and_not_held": {"HSE06": {"−1": "an electron lay in the stack's own empty states, wholly or in part"}, "r²SCAN": {"−1": "an electron lay in the stack's own empty states, wholly or in part"}}, "agreement_of_the_functionals": {"formation_energies_of_one_sign": "3 of 3"}, "run_times": ["r²SCAN relaxation in our DFT code, 19 runs (270 atoms): 85 to 749 s each on 16 vCPUs (AMD EPYC, AMD EPYC 9755, Intel Xeon, Intel Xeon 6975P-C).", "search of the defect's forms with the learned potential PET-MAD, 2 runs (270 atoms): 253 to 276 s each on 16 vCPUs (Intel Xeon).", "r²SCAN single point with a search for lower states in our DFT code, 4 runs (270 atoms): 137 to 439 s each on 16 vCPUs (AMD EPYC, Intel Xeon).", "r²SCAN rough single points on the proposed forms in our DFT code, 3 runs (270 atoms): 296 to 427 s each on 16 vCPUs (Intel Xeon).", "relaxations with a learned potential, and not DFT, 4 runs (270 atoms): 9 to 19 s each on one shared H100.", "HSE06 relaxation in our DFT code, 2 runs (270 to 540 atoms): 25 to 29 s each on one H200.", "HSE06 single point with a search for lower states in our DFT code (270 atoms): 588 s on 32 vCPUs (AMD EPYC).", "HSE06 relaxation in our DFT code, 9 runs (270 to 540 atoms): 19 to 123 s each on one H100.", "HSE06 single point with a search for lower states in our DFT code, 4 runs (270 atoms): 38 to 51 s each on one H100.", "HISS single point with a search for lower states in our DFT code, 3 runs (270 atoms): 58 to 88 s each on one H100.", "HISS single point with a search for lower states in our DFT code (270 atoms): 559 s on 32 vCPUs (AMD EPYC).", "TASK single point with a search for lower states in our DFT code, 3 runs (270 atoms): 13 to 15 s each on one H100.", "TASK single point with a search for lower states in our DFT code (270 atoms): 145 s on 16 vCPUs (AMD EPYC).", "r²SCAN relaxation in our DFT code (270 atoms): 17 s on one H100."]}